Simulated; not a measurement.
{"material": "amorphous Ge₃₄Te₃₉Se₂₇", "family": "selector and phase-change alloys", "design": {"base": "Se", "second": "Ge", "second_percent": 34, "third": "Te", "third_percent": 39, "fourth": null, "fourth_percent": 0}, "nominal_atomic_percent": {"Ge": 34.0, "Se": 27.0, "Te": 39.0}, "method": "One cell of this glass, which learned potentials quenched from the melt and DFT then relaxed. One cell's values scatter about the glass's. The melts were cooled under a load, which was chosen to bring six trial glasses near their measured densities. So fast a quench leaves more disorder than a real glass has, and the composition may really crystallise or unmix. VASP then calculated the cells in r²SCAN+rVV10 at one k-point, without spin. A cell counts as relaxed if no force is over 0.15 eV/Å. A learned potential proposes how the ions follow a strain or a field, and directions in which it slides are pinned. That can leave one cell's modulus a fifth too high. The moduli are Voigt's averages, an upper bound. Neighbours are counted within 0.4 Å of the sum of their covalent radii but not across four-membered rings, and their means are over the atoms. The mean bond length averages each kind of bond's median. The formation energy is from the elements' crystals and molecules, whose runs had their own cutoff and k-meshes, with no correction. The electrons' responses are plain r²SCAN's. The spectrum is of independent electrons on a finer mesh, with the empty bands raised by HSE06's shift. Tauc's line is fitted where α is 100,000 to 400,000 per cm. The index is at 1550 nm, from that spectrum alone. The index leaves out the defects' absorption, below the Tauc gap or under 0.25 eV in r²SCAN. A nearly gapless cell's index can be a fifth from the others'.", "check_against_measurements": {"summary": "Against measurements on chalcogenide films and glasses, this method's mean error, and its root-mean-square error in a change, were: density 3% low and 4% (32 cases, and 1 with no value); Young's modulus 14% low and 20% (32 cases); index 7% high and 11% (18 cases); dielectric constant κ 4% high and 24% (8 cases, and 2 with no value); Tauc gap 22% low and 29% (27 cases). Over amorphous materials of all sorts, they were 1% high and 2% for 50 bond lengths, and 1% high and 13% for 53 coordination numbers. Between like materials the Tauc gap did no better than predicting no change. There were too few cases to judge dielectric constant κ. No formation energy or thermal conductivity was compared.", "properties": {"density": {"bar": "met", "least_change_taken_as_resolved": "10%"}, "Young's modulus": {"bar": "missed, with an error in a change of 20%, against a bar of 13% and 44% for predicting no change", "least_change_taken_as_resolved": "22%"}, "refractive index": {"bar": "missed, with an error in a change of 11%, against a bar of 3.5% and 22% for predicting no change", "least_change_taken_as_resolved": "13%"}, "mean bond length": {"bar": "missed, with an error in a change of 2.7% among films, against a bar of 2% and 22% for predicting no change", "least_change_taken_as_resolved": "4%"}, "mean coordination number": {"bar": "missed, with an error in a change of 13% (15% among films), against a bar of 10% and 69% for predicting no change", "least_change_taken_as_resolved": "17%"}}, "failed": {"Tauc gap, between like materials": "an error in a change of 29%, against a bar of 9% and 24% for predicting no change"}}, "atoms_in_the_cell": {"Ge": 34, "Se": 27, "Te": 39}, "density_g_per_cm3": 4.928, "youngs_modulus_gpa": 19.443, "mean_coordination": 2.64, "mean_bond_length_angstrom": 2.544, "formation_energy_ev_per_atom": -0.04, "refractive_index": 3.549, "tauc_gap_ev": 0.736, "bulk_modulus_gpa": 15.051, "shear_modulus_gpa": 7.567, "hse06_gap_between_levels_at_gamma_ev": 0.805, "failures": ["It gave no response to a field. The electrons didn't reach self-consistency."], "structure_from_the_learned_potential": {"cubic_cell_side_angstrom": 14.768, "positions_angstrom": {"Ge": [[12.394, 11.991, 12.519], [9.198, 0.293, 14.195], [6.237, 2.711, 10.61], [14.026, 12.686, 6.012], [6.001, 5.837, 3.34], [12.053, 3.679, 5.276], [12.986, 11.664, 1.93], [8.797, 8.168, 11.884], [3.751, 10.024, 13.954], [5.789, 10.732, 2.452], [0.489, 8.592, 7.023], [7.696, 8.442, 8.425], [6.406, 7.896, 14.645], [0.53, 3.589, 14.268], [3.891, 6.789, 9.528], [13.991, 12.203, 9.622], [1.5, 12.167, 0.266], [5.627, 1.808, 3.448], [6.862, 14.155, 9.443], [2.179, 4.627, 11.026], [9.051, 11.647, 10.83], [1.366, 9.471, 9.231], [7.114, 2.514, 1.63], [8.284, 11.641, 7.15], [13.964, 0.485, 0.562], [13.561, 4.57, 8.556], [10.748, 2.087, 8.839], [13.757, 4.307, 1.302], [4.341, 6.281, 14.437], [2.6, 4.771, 2.54], [10.093, 3.385, 10.989], [13.976, 1.396, 7.051], [5.13, 13.761, 0.782], [7.153, 13.043, 4.193]], "Se": [[7.251, 12.519, 1.702], [5.292, 11.483, 4.623], [0.588, 5.322, 12.659], [8.473, 6.909, 13.84], [9.1, 11.653, 4.939], [1.708, 5.89, 9.075], [8.573, 13.907, 7.816], [9.661, 10.428, 8.772], [2.247, 2.32, 10.592], [12.77, 10.191, 10.105], [11.234, 4.28, 7.605], [4.74, 0.021, 8.569], [6.767, 8.391, 10.712], [9.555, 10.283, 12.688], [1.407, 11.805, 8.819], [1.16, 14.174, 1.435], [4.433, 5.399, 11.379], [14.237, 13.438, 11.598], [6.101, 10.132, 13.742], [7.892, 1.03, 10.785], [6.879, 4.812, 1.201], [12.517, 12.878, 7.869], [14.57, 10.535, 0.469], [2.7, 7.979, 13.607], [14.456, 1.598, 13.281], [4.277, 14.757, 2.861], [3.91, 6.763, 2.192]], "Te": [[0.158, 3.639, 6.286], [11.831, 5.379, 11.398], [6.511, 12.161, 11.02], [10.186, 2.661, 13.518], [11.131, 9.689, 1.883], [14.606, 8.86, 11.248], [13.023, 7.357, 7.392], [1.067, 14.513, 6.39], [12.316, 7.925, 0.061], [5.17, 2.517, 8.215], [0.259, 5.89, 2.888], [4.074, 3.702, 4.504], [6.018, 10.515, 7.689], [13.433, 2.086, 2.557], [11.992, 13.554, 0.185], [7.73, 3.525, 6.475], [5.531, 6.336, 7.529], [13.39, 1.783, 9.566], [7.808, 4.755, 10.572], [11.442, 5.42, 0.79], [11.997, 8.145, 4.782], [11.641, 0.979, 5.85], [0.28, 10.432, 5.154], [9.425, 1.402, 1.971], [6.444, 1.09, 14.321], [4.238, 1.9, 12.208], [7.203, 8.512, 2.351], [9.513, 7.098, 5.175], [2.775, 3.036, 0.66], [4.326, 8.34, 5.999], [1.942, 6.958, 5.595], [10.698, 13.583, 11.086], [2.604, 11.999, 12.701], [12.585, 13.571, 3.992], [3.209, 10.651, 1.738], [3.808, 9.321, 10.044], [7.228, 0.95, 5.314], [10.41, 7.257, 10.033], [9.34, 4.431, 4.29]]}}, "structure_relaxed_by_dft": {"cubic_cell_side_angstrom": 14.778, "positions_angstrom": {"Ge": [[12.371, 12.032, 12.637], [9.112, 0.133, 14.234], [6.17, 2.621, 10.648], [14.041, 12.779, 6.094], [6.069, 5.922, 3.38], [12.057, 3.78, 5.308], [13.128, 11.635, 1.964], [8.812, 8.151, 11.954], [3.759, 9.931, 13.921], [5.623, 10.769, 2.544], [0.51, 8.639, 7.008], [7.735, 8.266, 8.414], [6.455, 7.957, 14.719], [0.522, 3.654, 14.229], [3.913, 6.784, 9.457], [13.978, 12.201, 9.726], [1.497, 12.191, 0.165], [5.576, 1.881, 3.495], [6.882, 14.079, 9.371], [2.163, 4.578, 10.897], [9.092, 11.609, 10.802], [1.352, 9.481, 9.235], [7.083, 2.457, 1.642], [8.428, 11.535, 7.136], [13.964, 0.508, 0.547], [13.53, 4.749, 8.606], [10.778, 2.102, 8.786], [13.837, 4.362, 1.314], [4.502, 6.268, 14.462], [2.655, 4.836, 2.528], [10.017, 3.245, 10.975], [13.996, 1.523, 7.12], [4.925, 13.83, 0.9], [7.126, 13.03, 4.301]], "Se": [[7.07, 12.549, 1.774], [5.071, 11.608, 4.668], [0.551, 5.281, 12.5], [8.505, 6.908, 13.929], [9.062, 11.501, 4.863], [1.75, 5.899, 8.943], [8.619, 13.838, 7.753], [9.781, 10.348, 8.79], [2.193, 2.26, 10.48], [12.798, 10.165, 10.211], [11.202, 4.387, 7.643], [4.762, 14.717, 8.502], [6.794, 8.288, 10.73], [9.53, 10.298, 12.722], [1.382, 11.843, 8.882], [1.15, 14.162, 1.4], [4.426, 5.328, 11.275], [14.235, 13.463, 11.698], [6.11, 10.154, 13.774], [7.831, 0.912, 10.809], [6.954, 4.784, 1.271], [12.531, 12.906, 7.946], [14.562, 10.587, 0.239], [2.77, 7.863, 13.558], [14.491, 1.61, 13.287], [4.142, 0.126, 2.962], [3.988, 6.835, 2.168]], "Te": [[0.142, 3.773, 6.346], [11.756, 5.229, 11.471], [6.532, 12.082, 10.944], [10.076, 2.515, 13.51], [11.358, 9.577, 1.776], [14.703, 8.895, 11.32], [12.997, 7.455, 7.388], [1.072, 14.611, 6.501], [12.344, 7.838, 14.569], [5.163, 2.457, 8.237], [0.327, 5.961, 2.9], [4.127, 3.867, 4.541], [6.162, 10.406, 7.661], [13.54, 2.105, 2.566], [11.969, 13.624, 0.246], [7.636, 3.554, 6.576], [5.526, 6.464, 7.407], [13.354, 1.897, 9.626], [7.788, 4.657, 10.623], [11.512, 5.448, 0.833], [12.026, 8.069, 4.657], [11.582, 1.029, 5.921], [0.291, 10.536, 5.185], [9.383, 1.278, 1.991], [6.319, 1.025, 14.358], [4.094, 1.818, 12.187], [7.185, 8.636, 2.457], [9.536, 7.035, 5.009], [2.844, 3.201, 0.546], [4.498, 8.621, 5.892], [2.025, 7.089, 5.57], [10.7, 13.579, 11.09], [2.726, 11.983, 12.674], [12.61, 13.747, 4.111], [3.1, 10.527, 1.683], [3.794, 9.307, 10.009], [7.223, 1.047, 5.349], [10.503, 7.257, 10.173], [9.363, 4.299, 4.329]]}}, "run_times": ["melt and quench on a learned NEP in LAMMPS, and an anneal on PET-MAD-S 1.6, 6 runs (100 atoms): 1,105 to 1,145 s each on 4 vCPUs (AMD EPYC).", "r²SCAN+rVV10 relaxation in VASP, 6 runs (100 atoms): 768 to 1,789 s each on 16 vCPUs (AMD EPYC).", "r²SCAN response to a field in VASP, 3 runs (100 atoms): 3,252 to 7,181 s each on 16 vCPUs (AMD EPYC).", "r²SCAN+rVV10 force constants in VASP, 3 runs (100 atoms): 691 to 853 s each on 16 vCPUs (AMD EPYC).", "r²SCAN+rVV10 elastic constants in VASP, 6 runs (100 atoms): 1,139 to 1,804 s each on 16 vCPUs (AMD EPYC).", "HSE06 levels in VASP, 4 runs (100 atoms): 159 to 401 s each on 16 vCPUs (AMD EPYC).", "r²SCAN optical spectrum in VASP, 4 runs (100 atoms): 751 to 895 s each on 16 vCPUs (AMD EPYC).", "r²SCAN response to a field in VASP, with no result: 8,760 s on 16 vCPUs (AMD EPYC)."]}